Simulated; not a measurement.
{"formula": "HoAsO4", "space_group": "I4_1/amd", "property": "Seebeck coefficient against doping and temperature", "of": {"carriers": "electrons"}, "method": {"name": "Boltzmann equation at a constant relaxation time, on r²SCAN's bands with spin–orbit coupling", "program": "VASP 6.6.1 and BoltzTraP2 26.3.1", "known_error": "In our only tests with gaps over 1 eV in r²SCAN, on three oxides and TiCoSb, whose gaps reach 2.2 eV, it fell short of all 14 measured coefficients, typically by a third."}, "notes": ["The bands are VASP's, with its own PAW files, since our DFT code can't give spin–orbit coupling with the PAW files that we made to hold 4f in the core. So their gap without the coupling can differ from the ground state's.", "BoltzTraP2 interpolated the bands from 120 k-points that symmetry leaves distinct, and misses further points near the edges by about 1 meV.", "Each mass is that of one parabolic band with as many electrons and the same conductivity or Seebeck coefficient.", "The values without an axis are for grains of all orientations side by side.", "While one sign of carrier conducts, the coefficient depends on how the relaxation time changes with energy, and not on its length. The second set of values has scattering in proportion to the density of states, which in doped crystals missed measurements by more, nearly always falling short, and sometimes had the wrong sign.", "The highest power factor is sought among the dopings of 10¹⁷ to 10²¹ per cm³ that give the coefficient the carriers' own sign, and leave the Fermi level within 0.5 eV of the gap.", "Doping only moves the Fermi level in the static crystal's bands, which is crude at 10²¹ per cm³. Phonon drag and polarons are left out, and whether the crystal can be so doped or so heated isn't calculated.", "The remaining notes are on the crystal's structure and ground state.", "Ho is calculated as trivalent, with its 4f electrons held in the core, so their moment and levels are left out. Its PAW file is pslibrary's, regenerated with an added f projector that was set by agreement with VASP.", "The gap in r²SCAN is usually too narrow, but the 4f levels that are left out, above all Pr's and Tb's, can really lie inside a wide gap, and make the real one narrower still."], "caution": "Some of these results are doubtful; see the notes after them.", "structure": {"origin_choice": 2, "cell": {"a": 7.027, "c": 6.264}, "sites": [["Ho", "4a", 0, 0.75, 0.125], ["As", "4b", 0, 0.25, 0.375], ["O", "16h", 0, 0.068, 0.1995]], "relaxed_in": "r²SCAN", "starting_structure": "a calculated one from the Materials Project"}, "values": {"net_doping_per_cm3": [1e+18, 1e+19, 1e+20, 1e+21], "seebeck_coefficient_microvolt_per_K": {"300 K": [-392, -202, -64, null], "600 K": [-483, -288, -118, null], "900 K": [-538, -341, -160, null]}, "seebeck_coefficient_with_scattering_by_density_of_states_microvolt_per_K": {"300 K": [-342, -159, -39, null], "600 K": [-432, -239, -78, null], "900 K": [-484, -288, -111, null]}, "seebeck_coefficient_by_axis_microvolt_per_K": {"a": {"300 K": [-392, -202, -64, null], "600 K": [-483, -288, -117, null], "900 K": [-537, -341, -159, null]}, "c": {"300 K": [-392, -203, -64, null], "600 K": [-484, -288, -118, null], "900 K": [-538, -342, -161, null]}}, "conductivity_over_relaxation_time_1e18_per_ohm_m_s": {"300 K": [0.06, 0.6, 5.6, null], "600 K": [0.058, 0.57, 5.5, null], "900 K": [0.055, 0.55, 5.3, null]}, "conductivity_over_relaxation_time_by_axis_1e18_per_ohm_m_s": {"a": {"300 K": [0.058, 0.57, 5.4, null], "600 K": [0.055, 0.55, 5.2, null], "900 K": [0.053, 0.53, 5.0, null]}, "c": {"300 K": [0.065, 0.65, 6.1, null], "600 K": [0.063, 0.62, 5.9, null], "900 K": [0.06, 0.6, 5.7, null]}}, "fermi_level_above_the_conduction_band_bottom_eV": {"300 K": [-0.05, 0.02, 0.16, null], "600 K": [-0.16, -0.04, 0.15, null], "900 K": [-0.29, -0.11, 0.12, null]}, "conductivity_mass_in_electron_masses": {"300 K": [0.47, 0.47, 0.5, null], "600 K": [0.49, 0.49, 0.52, null], "900 K": [0.51, 0.51, 0.53, null]}, "seebeck_mass_in_electron_masses": {"300 K": [0.45, 0.46, 0.47, null], "600 K": [0.46, 0.46, 0.47, null], "900 K": [0.47, 0.47, 0.48, null]}, "highest_power_factor_over_relaxation_time_1e10_W_per_m_K2_s": {"300 K": 2.8, "600 K": 7.6, "900 K": 14}, "doping_at_that_power_factor_per_cm3": {"300 K": 3e+19, "600 K": 8e+19, "900 K": 1e+20}, "seebeck_coefficient_at_that_power_factor_microvolt_per_K": {"300 K": -129, "600 K": -134, "900 K": -134}, "gap_of_these_bands_eV": 4.75}, "ground_state": {"method": "r²SCAN", "program": "our DFT code", "energy_above_hull_meV_per_atom": 0, "magnetic_order_without_4f_moments": "none"}, "notes_on_the_results": {"notes": ["The bands have a gap of 4.75 eV, against a gap of 4.75 eV without spin–orbit coupling. The 4f electrons of Ho are held in the core. That leaves out their moments, which would scatter the carriers, and their levels, which may lie in the gap and trap them.", "Within 0.3 eV of their bottom, the conduction bands have minima at Γ (one valley).", "A null Seebeck coefficient at one doping is where the Fermi level would lie over 0.5 eV beyond the gap, which wasn't calculated.", "The remaining notes are on the crystal's structure and ground state.", "Only estimates put some other structures of this formula higher, so one may still be lower. They rest partly on a stored DFT result in our DFT code's r²SCAN+rVV10, shifted by a fit to the scale of our DFT code's r²SCAN, and partly on a structure that a learned potential relaxed, and DFT didn't."]}, "run_times": {"this_property": ["VASP, r²SCAN single point, 2 runs (12 atoms): 35 s (3×3×3 k-mesh, light settings) and 1.7 min (5×5×5 k-mesh) on 4 vCPUs (AMD EPYC).", "VASP, r²SCAN single point with band energies (12 atoms, 4×4×4 k-mesh, bands at 79 k-points): 4.7 min on 4 vCPUs (AMD EPYC).", "VASP, r²SCAN+SOC single point with band energies, 3 runs (12 atoms, 4×4×4 k-mesh): from 5.6 min (bands at 16 k-points) to 18 min (bands at 96 k-points) on 16 vCPUs, summing to 34 min.", "BoltzTraP2, band interpolation and Boltzmann transport (12 atoms, 24 bands, 120 irreducible k-points): 6 s on 4 vCPUs (AMD EPYC).", "BoltzTraP2, band interpolation and search for valleys (12 atoms, 24 bands, 120 irreducible k-points): 2 s on 4 vCPUs (AMD EPYC).", "Together these used 9.7 vCPU-hours."]}}